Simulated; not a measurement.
{"property": "core-level binding energies and their shifts (XPS)", "surface": "bare CoSi₂(111), ending in a Si–Co–Si trilayer", "species": "SiBr4 (silicon tetrabromide), after a reaction on the surface. It is split into Br2Si (bonded to the surface's Co and Si) and 2 × Br (bonded to the surface's Co and Si). Within the adsorbate 2 Br–Si bonds opened.", "structure_from": "r²SCAN+rVV10 in our DFT code relaxed it, after a search with a learned potential. That search was for the whole adsorbate and met this product on the way, so other products may lie lower, and the barrier to it wasn't calculated. In that functional it lies at -2.23 eV from the clean slab and the free adsorbate.", "series": ["Core levels of the products of the adsorption of the compounds SiX4 on bare CoSi₂(111), ending in a Si–Co–Si trilayer, changing the ligands", "Core levels of the products of the adsorption of SiBr4 on bare silicides and aluminides, changing the compound"], "slab": "The slab was cut from the bulk crystal, with 3 Si–Co–Si trilayers. The lowest is held at the bulk's places. Here its cell has 55 Si, 27 Co and 4 Br in all, on 1.10 nm², which makes 0.91 of the added species per nm².", "definition": "A binding energy is the energy that takes one electron out of that atom's core shell, with the other electrons relaxed and the nuclei held, as in the main line of an X-ray photoelectron spectrum (XPS). It counts from the Fermi level. For a shift from a gas, the clean face's work function is added. A shift is this line less the other, so that a positive one is a higher binding energy. Its initial-state part is the change in the depth of the shell's Kohn–Sham level without a hole, and its final-state part is the rest, which is negative where the hole is better screened. Satellites, multiplets and vibrations are left out.", "method": "Plane-wave PAW DFT in VASP 6.6.1, in r²SCAN, RPBE and PBEsol, all on that one structure, with a cutoff of 450 eV, real-space projectors, Gaussian smearing of 0.15 eV, a shifted 3×3 mesh, and the Coulomb kernel cut off across the vacuum. The PAW files are Si_GW, Co and Br_GW. Each energy is the difference of two self-consistent total energies, with and without the hole (ΔSCF). The hole is spherical and has no spin, and the rest of the core is frozen. The runs have no spin. The electron goes to the Fermi level. Our own classical correction, for a charge and its mirror image with the calculated dipole, takes out the repulsion of the hole's periodic images. Charges are Bader's, from critic2, and count the hole's own. They're only a rough guide to a shift, since a hole makes its atom's basin swell, and the border between two atoms of one element moves easily. So a species' gain of Bader electrons overstates what the hole draws from the slab, most of all where its atom is bonded to the surface. A bond here is a distance within about 0.4 Å of the sum of two covalent radii.", "scale": "The calculation gives only differences, so each functional is made to match one measured line of each element, which no shift depends on: Si 2p3/2 at 107.1 eV in SiH4 gas (our estimate from the 107.3 eV that Ozaki et al., 2016 give for Si 2p, which we take for the doublet's centre); Br 3d5/2 at 77.36 eV in HBr gas (as given by Beach, 1985); Co 2p3/2 at 778.06 eV from the Fermi level in CoTe₂ (as given by Shelke et al., 2025).", "known_errors": "Our lab check was on faces of metals, clean and with atoms or small molecules. r²SCAN missed 19 measured shifts of the substrate's own top atoms by 0.07 eV on average, or 20% of their mean size (RPBE by 0.06 eV and PBEsol by 0.06 eV), and by 0.1 at most, and had the right sign in 15 of the 15 of 0.2 eV or more. It missed 34 binding energies by 0.20 eV on average, or 0.05% (RPBE by 0.26 eV and PBEsol by 0.27 eV), and by 0.7 at most. In a change of those from one species or surface to another it missed by 0.29 eV, or 23% of the changes' mean size. That met our own marks. It had no case like this one, with such a species on this sort of substrate, so these values' errors may be larger. The scale of Co is set in a metallic crystal, and carries over to other materials less well. On such scales r²SCAN's binding energies of gases were off from measurements by -0.1 to +0.1 eV for Sn, -1.2 to -0.3 eV for Ti, -1.1 to -0.3 eV for Cr, +0.3 to +0.4 eV for Fe and +0.2 to +0.9 eV for Co (at most 0.3%), and no other element was tested. A distance between such a line and another element's has that error too, and shifts between like compounds should be surer. On the molecules by which we chose the PAW files, r²SCAN's shifts differed on average from those of all-electron PySCF, whose whole core relaxes, by 0.18 eV for Si (7%; 6 molecules; 0.11 eV in the final-state part alone), 0.08 eV for Br (3%; 4 molecules; 0.01 eV in the final-state part alone) and 0.04 eV for Co (5%; 2 molecules; 0.17 eV in the final-state part alone). In tests on Al, Cu or Ru, a line moved by 0.02 eV on average and 0.07 at most with the holes twice as far apart, at the same coverage (6 holes, in PBEsol); by 0.01 eV on average and 0.02 at most with a finer k-mesh (6 holes, in PBEsol); by 0.04 eV on average and 0.14 at most with a cutoff of 600 eV and exact projectors (6 holes, in r²SCAN). At the top of a tall species the holes' distance moved one by 0.11 eV. No thicker slab of a metal was tested. No shift of a surface species from a free molecule was checked against measurements, and such a one also has the error of the face's vacuum level. The lines are for this coverage, and include the field of the species in the other cells. In three PBEsol tests outside metals, a quarter of the coverage moved a line by 0.14 to 0.37 eV, or 14 to 27% of the species' change to the vacuum level. A line also depends on its structure: bonds 0.02 Å shorter moved one molecule's Hf 4f by 0.22 eV.", "substrate": {"about": "Its own lines are of a hole in a supercell of 81 atoms of the bulk crystal, at the slab's calculated lattice. The scales' crystals have lattices of their own, so even a pure metal's line can differ a little from the one that sets its scale.", "binding_energy_eV": {"Co 2p3/2": {"r²SCAN": 778.54, "RPBE": 778.61, "PBEsol": 778.59}, "Si 2p3/2": {"r²SCAN": 99.39, "RPBE": 99.5, "PBEsol": 99.58}}, "clean_face's_work_function_eV": {"r²SCAN": 5.29, "RPBE": 5.06, "PBEsol": 5.2}, "work_function_with_the_species_in_r²SCAN_eV": 5.09}, "lines": [{"line": "Si 2p3/2", "atom": "Si1", "which_is": "Si in Br2Si, bonded to 2 Br, and to Co and Si of the surface", "atoms_like_it_with_itself": 1, "bond_lengths_ang": {"Br": [2.22, 2.27], "surface Co": [2.23], "surface Si": [2.37]}, "height_over_the_clean_face's_outermost_heavy_atom_ang": 1.7, "binding_energy_eV": {"r²SCAN": 100.56, "RPBE": 100.54, "PBEsol": 100.64}, "shifts": [{"from": "the substrate's own line", "eV": {"r²SCAN": 1.17, "RPBE": 1.04, "PBEsol": 1.07}, "initial-state_part_in_r²SCAN_eV": 1.23, "final-state_part_in_r²SCAN_eV": -0.06}, {"from": "free SiBr4's Si bonded to 4 Br", "eV": {"r²SCAN": -3.81, "RPBE": -3.73, "PBEsol": -3.64}, "initial-state_part_in_r²SCAN_eV": -0.94, "final-state_part_in_r²SCAN_eV": -2.87}], "in_r²SCAN": {"bader_charge_without_and_with_the_hole_e": [1.29, 0.23], "species'_gain_of_bader_electrons_with_the_hole": 1.4, "correction_for_the_hole's_images_already_included_eV": 0.0}}, {"line": "Br 3d5/2", "atom": "Br2", "which_is": "Br, bonded to Si and Co of the surface", "atoms_like_it_with_itself": 2, "bond_lengths_ang": {"surface Si": [2.35], "surface Co": [2.52]}, "height_over_the_clean_face's_outermost_heavy_atom_ang": 1.8, "binding_energy_eV": {"r²SCAN": 68.91, "RPBE": 68.99, "PBEsol": 69.01}, "shifts": [{"from": "free SiBr4's Br bonded to Si", "eV": {"r²SCAN": -2.34, "RPBE": -2.39, "PBEsol": -2.31}, "initial-state_part_in_r²SCAN_eV": 0.52, "final-state_part_in_r²SCAN_eV": -2.86}], "in_r²SCAN": {"bader_charge_without_and_with_the_hole_e": [-0.53, -0.02], "species'_gain_of_bader_electrons_with_the_hole": 0.58, "range_of_the_like_atoms'_initial-state_shifts_from_this_one_eV": [0.0, 0.07], "correction_for_the_hole's_images_already_included_eV": -0.01}}, {"line": "Br 3d5/2", "atom": "Br3", "which_is": "Br in Br2Si, bonded to Si", "atoms_like_it_with_itself": 2, "bond_lengths_ang": {"Si": [2.27]}, "height_over_the_clean_face's_outermost_heavy_atom_ang": 2.7, "binding_energy_eV": {"r²SCAN": 68.86, "RPBE": 68.95, "PBEsol": 68.95}, "shifts": [{"from": "free SiBr4's Br bonded to Si", "eV": {"r²SCAN": -2.39, "RPBE": -2.44, "PBEsol": -2.37}, "initial-state_part_in_r²SCAN_eV": 0.0, "final-state_part_in_r²SCAN_eV": -2.39}], "in_r²SCAN": {"bader_charge_without_and_with_the_hole_e": [-0.64, -0.03], "species'_gain_of_bader_electrons_with_the_hole": 0.75, "correction_for_the_hole's_images_already_included_eV": -0.04}}, {"line": "Co 2p3/2", "atom": "Co4", "which_is": "surface Co bonded to 7 Si, and to Br of the species", "atoms_like_it_with_itself": 2, "bond_lengths_ang": {"Si": "2.27 to 2.36", "species Br": [2.51]}, "height_over_the_clean_face's_outermost_heavy_atom_ang": -0.5, "binding_energy_eV": {"r²SCAN": 778.29, "RPBE": 778.34, "PBEsol": 778.35}, "shifts": [{"from": "the substrate's own line", "eV": {"r²SCAN": -0.25, "RPBE": -0.26, "PBEsol": -0.25}, "initial-state_part_in_r²SCAN_eV": -0.12, "final-state_part_in_r²SCAN_eV": -0.13}], "in_r²SCAN": {"bader_charge_without_and_with_the_hole_e": [-0.89, -0.62], "range_of_the_like_atoms'_initial-state_shifts_from_this_one_eV": [0.0, 0.07], "correction_for_the_hole's_images_already_included_eV": 0.0}}, {"line": "Si 2p3/2", "atom": "Si5", "which_is": "surface Si bonded to 3 Co and 3 Si, and to Br of the species", "atoms_like_it_with_itself": 2, "bond_lengths_ang": {"Co": [2.21, 2.23, 2.34], "Si": [2.56, 2.6, 2.61], "species Br": [2.35]}, "height_over_the_clean_face's_outermost_heavy_atom_ang": -0.1, "binding_energy_eV": {"r²SCAN": 99.38, "RPBE": 99.46, "PBEsol": 99.57}, "shifts": [{"from": "the substrate's own line", "eV": {"r²SCAN": -0.01, "RPBE": -0.04, "PBEsol": -0.01}, "initial-state_part_in_r²SCAN_eV": 0.14, "final-state_part_in_r²SCAN_eV": -0.15}], "in_r²SCAN": {"bader_charge_without_and_with_the_hole_e": [0.83, -0.13], "range_of_the_like_atoms'_initial-state_shifts_from_this_one_eV": [0.0, 0.15], "correction_for_the_hole's_images_already_included_eV": 0.0}}, {"line": "Co 2p3/2", "atom": "Co6", "which_is": "surface Co bonded to 7 Si, and to Si of the species", "atoms_like_it_with_itself": 1, "bond_lengths_ang": {"Si": "2.20 to 2.47", "species Si": [2.23]}, "height_over_the_clean_face's_outermost_heavy_atom_ang": -0.4, "binding_energy_eV": {"r²SCAN": 778.63, "RPBE": 778.67, "PBEsol": 778.66}, "shifts": [{"from": "the substrate's own line", "eV": {"r²SCAN": 0.09, "RPBE": 0.06, "PBEsol": 0.07}, "initial-state_part_in_r²SCAN_eV": 0.21, "final-state_part_in_r²SCAN_eV": -0.12}], "in_r²SCAN": {"bader_charge_without_and_with_the_hole_e": [-1.06, -0.77], "correction_for_the_hole's_images_already_included_eV": 0.0}}, {"line": "Si 2p3/2", "atom": "Si7", "which_is": "surface Si bonded to 3 Co and 2 Si, and to Si of the species", "atoms_like_it_with_itself": 1, "bond_lengths_ang": {"Co": [2.23, 2.25, 2.38], "Si": [2.56, 2.61], "species Si": [2.37]}, "height_over_the_clean_face's_outermost_heavy_atom_ang": 0.0, "binding_energy_eV": {"r²SCAN": 98.83, "RPBE": 98.95, "PBEsol": 99.08}, "shifts": [{"from": "the substrate's own line", "eV": {"r²SCAN": -0.56, "RPBE": -0.54, "PBEsol": -0.5}, "initial-state_part_in_r²SCAN_eV": -0.43, "final-state_part_in_r²SCAN_eV": -0.13}], "in_r²SCAN": {"bader_charge_without_and_with_the_hole_e": [0.45, -0.57], "correction_for_the_hole's_images_already_included_eV": 0.0}}], "agreement_of_the_functionals": {"shifts_whose_sign_they_agree_on": 6, "shifts_whose_sign_they_disagree_on": 0, "other_shifts_within_0.1_eV_of_zero_in_one_or_more": 2, "their_mean_span": "0.07 eV, or 5% of the shifts' mean size"}, "clean_face's_top_atoms'_binding_energies_in_r²SCAN_eV": ["Si bonded to 3 Co and 3 Si, 0.0 Å deep: 98.54", "Co bonded to 7 Si, 0.7 Å deep: 778.24", "Si bonded to 4 Co and 3 Si, 1.4 Å deep: 99.23", "Si bonded to 4 Co, 2.9 Å deep: 99.33"], "structure": {"about": "In Å, with z along the outward normal. The atoms with lines are numbered, and the rest of the species and the slab's nearest atoms follow.", "cell_ang": [[11.259, 0.0, 0.0], [-5.629, 9.75, 0.0], [0.0, 0.0, 22.0]], "atoms": ["Si1 0.00 0.00 0.00", "Br2 -4.38 0.23 0.15", "Br3 1.98 0.36 1.05", "Co4 -2.30 -3.94 -2.21", "Si5 -4.20 1.64 -1.72", "Co6 -0.41 -0.65 -2.09", "Si7 -0.46 1.68 -1.61", "Br -2.40 -3.18 0.18", "Br -1.27 -0.20 1.81", "Si -2.29 -1.73 -1.68", "Co -6.06 2.62 -2.41", "Co -2.32 2.65 -2.37", "Co 1.44 2.61 -2.39", "Si 1.52 -1.76 -1.68", "Si -0.35 -5.03 -1.72", "Si -4.26 -5.04 -1.74", "Si -2.31 -6.04 -3.13", "Co -4.17 -0.65 -2.20", "Si 1.41 0.43 -3.10", "Si -4.17 -2.80 -3.07", "Si -2.30 -3.88 -4.56", "Si -0.43 -2.79 -3.07", "Si -2.27 0.48 -3.05", "Si -0.43 -0.64 -4.56", "Si -4.17 3.74 -3.17", "Si -0.45 3.72 -3.17", "Si -6.03 0.43 -3.12", "Si -6.14 -1.76 -1.74", "Si -7.93 1.53 -1.80"]}, "run_times": ["the ground state of a slab in VASP, in PBEsol and then RPBE and then r²SCAN (86 atoms): 1,500 s on 16 vCPUs (Intel Xeon).", "a core hole of a slab in VASP, in PBEsol and then RPBE and then r²SCAN, 7 runs (86 atoms): 1,299 to 2,629 s each on 16 vCPUs (AMD EPYC)."]}